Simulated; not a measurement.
{"formula": "HgV4O10", "space_group": "C2/m", "property": "electric field gradients and quadrupole couplings", "method": {"name": "r²SCAN+U (U = 1 eV on V)", "program": "dft", "known_error": "These runs use the DFT code's usual PAW data, as the ground state did."}, "notes": ["The gradients are for atoms at rest. Vzz is the tensor's principal value of largest size. A coupling is the size of eQVzz/h, for the isotope's tabulated quadrupole moment Q (Stone, IAEA, INDC(NDS)-0833, 2021). A site's number counts its element's sites in the structure's order.", "Spin–orbit coupling is left out, which can move the gradients at and beside Hg. In our tests it moved some heavy elements' by next to nothing, and Bi's in Bi₂Se₃ by over half.", "We haven't compared a gradient at Hg with measurement, so the known error doesn't cover it.", "The gradients are those of the magnetic state, whose order, uneven filling of the orbitals or slight distortion can give a site a gradient or an asymmetry that the structure's symmetry forbids. Where it makes a site's atoms differ, the largest is given. An NQR line leaves out the hyperfine field of that order, which would split it.", "The remaining notes are on the crystal's structure and ground state.", "r²SCAN+U can choose the wrong magnetic order, or give one to a crystal that really has none.", "A U can give moments to a compound with one d electron that really has none, as it does the metal SrVO₃, and VO₂, whose ions really pair."], "caution": "Some of these results are doubtful; see the notes after them.", "structure": {"cell": {"a": 22.547, "b": 3.608, "c": 9.617, "beta": 92.05}, "sites": [["Hg", "4i", 0.0182, 0, 0.1262], ["V", "4i", 0.105, 0, 0.441], ["V", "4i", 0.2428, 0, 0.2693], ["V", "4i", 0.3124, 0, 0.9646], ["V", "4i", 0.3789, 0, 0.3007], ["O", "4i", 0.0433, 0, 0.3411], ["O", "4i", 0.1265, 0, 0.6456], ["O", "4i", 0.1619, 0, 0.3385], ["O", "4i", 0.2103, 0, 0.04], ["O", "4i", 0.2701, 0, 0.7808], ["O", "4i", 0.2808, 0, 0.4115], ["O", "4i", 0.3199, 0, 0.1672], ["O", "4i", 0.3805, 0, 0.926], ["O", "4i", 0.4002, 0, 0.5006], ["O", "4i", 0.4381, 0, 0.215]], "relaxed_in": "r²SCAN+U (U = 1 eV on V)", "starting_structure": "a calculated one from the Materials Project"}, "values": {"sites": {"Hg": {"Vzz_1e21_V_per_m2": -51.1, "asymmetry": 0.16, "Vzz_axis": "towards a neighbouring O", "isotope": "201Hg", "quadrupole_coupling_size_MHz": 478, "highest_NQR_line_MHz": 240}, "V1": {"Vzz_1e21_V_per_m2": -2.87, "asymmetry": 0.25, "isotope": "51V", "quadrupole_coupling_size_MHz": 3.6, "highest_NQR_line_MHz": 0.768}, "V2": {"Vzz_1e21_V_per_m2": -4.87, "asymmetry": 0.84, "isotope": "51V", "quadrupole_coupling_size_MHz": 6.12, "highest_NQR_line_MHz": 1.21}, "V3": {"Vzz_1e21_V_per_m2": -4.12, "asymmetry": 0.15, "isotope": "51V", "quadrupole_coupling_size_MHz": 5.18, "highest_NQR_line_MHz": 1.11}, "V4": {"Vzz_1e21_V_per_m2": 1.42, "asymmetry": 0.24, "isotope": "51V", "quadrupole_coupling_size_MHz": 1.78, "highest_NQR_line_MHz": 0.379}, "O1": {"Vzz_1e21_V_per_m2": 4.76, "asymmetry": 0.84, "isotope": "17O", "quadrupole_coupling_size_MHz": 2.94, "highest_NQR_line_MHz": 0.8}, "O2": {"Vzz_1e21_V_per_m2": -5.05, "asymmetry": 0.58, "isotope": "17O", "quadrupole_coupling_size_MHz": 3.13, "highest_NQR_line_MHz": 0.887}, "O3": {"Vzz_1e21_V_per_m2": -3.62, "asymmetry": 0.71, "isotope": "17O", "quadrupole_coupling_size_MHz": 2.24, "highest_NQR_line_MHz": 0.621}, "O4": {"Vzz_1e21_V_per_m2": -3.68, "asymmetry": 0.83, "isotope": "17O", "quadrupole_coupling_size_MHz": 2.28, "highest_NQR_line_MHz": 0.619}, "O5": {"Vzz_1e21_V_per_m2": -2.79, "asymmetry": 0.76, "isotope": "17O", "quadrupole_coupling_size_MHz": 1.73, "highest_NQR_line_MHz": 0.476}, "O6": {"Vzz_1e21_V_per_m2": 2.81, "asymmetry": 0.99, "isotope": "17O", "quadrupole_coupling_size_MHz": 1.74, "highest_NQR_line_MHz": 0.461}, "O7": {"Vzz_1e21_V_per_m2": 1.65, "asymmetry": 0.31, "isotope": "17O", "quadrupole_coupling_size_MHz": 1.02, "highest_NQR_line_MHz": 0.3}, "O8": {"Vzz_1e21_V_per_m2": 1.38, "asymmetry": 0.82, "isotope": "17O", "quadrupole_coupling_size_MHz": 0.857, "highest_NQR_line_MHz": 0.233}, "O9": {"Vzz_1e21_V_per_m2": -5.18, "asymmetry": 0.84, "isotope": "17O", "quadrupole_coupling_size_MHz": 3.21, "highest_NQR_line_MHz": 0.87}, "O10": {"Vzz_1e21_V_per_m2": 0.9, "asymmetry": 0.21, "isotope": "17O", "quadrupole_coupling_size_MHz": 0.559, "highest_NQR_line_MHz": 0.166}}}, "ground_state": {"method": "r²SCAN+U", "program": "dft", "energy_above_hull_meV_per_atom": 3, "magnetic_order": "ferromagnetic", "kind_of_order_is_decided_in_this_method": false}, "notes_on_the_results": {"notes": ["At V1, V2, V3, V4, O1, O2, O3, O4, O5, O6, O7, O8, O9 and O10, a coarser mesh of k-points may change the gradient by up to a quarter, or by 0.04 × 10²¹ V/m² where it is small.", "Where the asymmetry is near 1, Vzz's sign and axis say little.", "The remaining notes are on the crystal's structure and ground state.", "The magnetic order is undecided, since the lowest states are too close to rank with confidence.", "The electrons with a U may settle in several states, and this is the lowest that a search found in this cell.", "The ground state's Fermi level lies about 0.8 eV above a gap of about 0.7 eV, with 2 electrons between them for every 30 atoms.", "The crystal comes out as a metal with its U, which suits insulators: a U favours moments, and an order of charges or orbitals that would open a gap can be missed."]}, "run_times": {"this_property": ["r²SCAN+U single point with electric field gradients (30 atoms, 270 k-points, spin-polarised): 7.2 min on 16 vCPUs (Intel Xeon).", "r²SCAN+U single point with electric field gradients on a coarser k-mesh as a check (30 atoms, 144 k-points, spin-polarised): 60 s on 16 vCPUs (Intel Xeon).", "Together these used 2.2 vCPU-hours."]}}